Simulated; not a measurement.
{"formula": "C6H6FN", "space_group": "Pca2_1", "property": "refractive index and optical absorption", "method": {"name": "r²SCAN+rVV10 by independent particles, moved to HSE06's gap, without excitons, local fields, phonons or spin–orbit coupling", "program": "dft", "known_error": "In our tests on three crystals of molecules or rare-gas atoms the refractive index was 6 to 9% too high, partly because their relaxed cells are denser than the measured ones."}, "notes": ["Local fields, which are strong in a molecule or a molecular ion, would lower the index most along its bonds, and can halve the birefringence.", "The onsets rest on HSE06's gap, which is too narrow in such crystals, and leave out excitons, which lower a real edge and so take back much of that error, or reverse it. In our two tests, that gap lay 0.3 and 0.4 eV above the measured edge of absorption.", "Coordinates of k are in the reciprocal axes of the conventional cell.", "The remaining notes are on the crystal's structure and ground state.", "In a crystal of molecules, the gap in r²SCAN+rVV10 was typically 35 to 45% narrower than by G₀W₀ in our tests."], "values": {"refractive_index_at_long_wavelengths": 1.8, "electronic_permittivity": 3.23, "refractive_index_at_589_nm": 1.85, "refractive_index_at_589_nm_by_polarisation": {"along a": 1.89, "along b": 1.88, "along c": 1.79}, "birefringence_at_long_wavelengths": 0.088, "birefringence_at_589_nm": 0.101, "abbe_number": 19, "onset_of_direct_absorption_at_1_per_μm_eV": 3.78, "onset_above_band_gap_eV": 0.14, "onset_of_direct_absorption_at_10_per_μm_eV": 4.19, "direct_absorption_at_589_nm_per_μm": 0, "efficiency_of_an_ideal_solar_cell_0.5_μm_thick_by_direct_absorption_percent": 0.4}, "structure": {"cell": {"a": 10.421, "b": 5.291, "c": 8.792}, "sites": [["C", "4a", 0.0097, 0.1524, 0], ["C", "4a", 0.0662, 0.3751, 0.9452], ["C", "4a", 0.0738, 0.0015, 0.1047], ["C", "4a", 0.1881, 0.4425, -0.0011], ["C", "4a", 0.1943, 0.0739, 0.1539], ["C", "4a", 0.2527, 0.2932, 0.1039], ["H", "4a", 0.0314, 0.8284, 0.1475], ["H", "4a", 0.0397, 0.6976, 0.8217], ["H", "4a", 0.0901, 0.4898, 0.3289], ["H", "4a", 0.085, 0.9031, 0.4609], ["H", "4a", 0.1544, 0.3501, 0.6475], ["H", "4a", 0.2308, 0.6181, 0.9604], ["N", "4a", 0.0066, 0.5195, 0.8348], ["F", "4a", 0.257, 0.9236, 0.2558]], "relaxed_in": "r²SCAN+rVV10", "starting_structure": "a measured one from the Crystallography Open Database"}, "ground_state": {"method": "r²SCAN+rVV10", "program": "dft", "energy_above_hull_meV_per_atom": 245, "magnetic_order": "none"}, "notes_on_the_results": {"notes": ["Every transition is moved up by 0.80 eV, which makes the least direct gap 3.63 eV, as in HSE06. That is also its band gap.", "The transition across r²SCAN+rVV10's least direct gap, at the zone-boundary point k = (0, 0.5, 0), is forbidden or nearly so: its Kane energy 2|p|²/m is under 0.01 eV. The first transition at that point whose mean Kane energy is 1 eV or more lies 1.39 eV higher.", "Some polarisation reaches 1 per μm at 3.73 eV, and at 4.24 eV all of them do, a spread of 0.50 eV. By axis, it is first reached at 3.73 eV along a, 3.78 eV along b and 4.24 eV along c.", "Up to 11 eV, the mean ε₂, smoothed by 0.1 eV, has peaks of 1.9 at 4.3 eV, 4.6 at 5.3 eV and 4.0 at 6.9 eV.", "The remaining notes are on the crystal's structure and ground state.", "Its volume ends 8% smaller than in the measured structure from which it began. The calculation leaves out thermal and zero-point expansion."]}, "run_times": {"this_property": ["HSE06 single point with band energies (56 atoms, 45 k-points, bands at 7 k-points): 53 s on 32 vCPUs (Intel Xeon).", "r²SCAN+rVV10 single point with independent-particle optics (56 atoms, 32 k-points, 209 bands, k·p interpolation between the k-points): 54 s on 16 vCPUs (Intel Xeon).", "r²SCAN+rVV10 single point with independent-particle optics (56 atoms, 32 k-points, 1 k-point for the optics, 76 empty bands): 23 s on 16 vCPUs (Intel Xeon).", "Together these used 49 vCPU-minutes."]}}